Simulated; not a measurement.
{"fragment": "IrO(CH2CHCH2)", "formula": "IrC3H5O", "face": "Ir(100)", "about": "Part of a network of reactions for the thermal atomic layer deposition of Ir on itself. The slab was cut from the crystal at rev-vdW-DF2's lattice (a = 3.859 Å), and is 7.7 Å thick, with its lowest 60% of atoms held. In rev-vdW-DF2 its surface energy is 22% above that of the lowest face that was tried, (111). In rev-vdW-DF2's tests of this slab with Cl, CO and an adatom, a finer k-mesh than the energies' moved an energy of adsorption by up to 0.009 eV (0.5%), a wider cell (where the site was the same) by 0.02 eV (0.9%), and more held layers by 0.06 eV (3.3%), where the percentages are of those energies' mean size. This face is as it was cut. A real clean Ir(100) takes on a denser, nearly hexagonal top layer, which many adsorbates undo, and which wasn't calculated.", "method": "Plane-wave PAW DFT. rev-vdW-DF2 made the structures and vibrations, from starts that learned potentials proposed, and r²SCAN+rVV10, optB88-vdW and RPBE are single points on those structures. optB88-vdW is close kin to rev-vdW-DF2, so their agreement shows little, and RPBE has no dispersion, so it binds large fragments too weakly. A star marks what is adsorbed. Each fragment is alone in its cell on a clean face, where a film that grows is crowded and rough. Energies are electronic, with no zero-point energy unless they say so. The slab is Ir80, with its lowest 48 atoms held, in a cell of 1.19 nm² by 25 Å, with a dipole correction. Its k-mesh is 2×2 shifted for structures and 3×3 shifted for energies, which are extrapolated from a Gaussian smearing of 0.2 eV. Each energy had a search for lower electronic states. rev-vdW-DF2's also tested for a magnet, and the other methods have spin only where it found one. Free molecules and solids were relaxed in rev-vdW-DF2 too, in cells and meshes of their own, and each method has one cutoff for them and the slab. Atoms count as bonded within 1.22 times the sum of their covalent radii plus 0.1 Å, and hollows of different stacking aren't told apart. Wavenumbers are with the slab held still, so by the reduced mass the stretch of a bond to one of its atoms is too low, by up to about half where that atom is much the lighter.", "search": "The learned potential PET-MAD relaxed 112 starts, which were made by docking it at random sites. It then tried 96 changes to the lowest. Another learned potential relaxed 144 more starts. DFT relaxed 5 of the proposed structures.", "known_errors": ["Against 9 binding energies of H, O and small molecules on Ru, Rh and Ir, derived from measurements, the mean absolute error was 0.33 eV (29% of the mean size) in rev-vdW-DF2, 0.49 (43%) in r²SCAN+rVV10, 0.33 (29%) in optB88-vdW and 0.29 (25%) in RPBE. In rev-vdW-DF2, all of them were too strong. RPBE's error is mostly that of NH₃ and two alkanes, which it binds too weakly or not at all. In rev-vdW-DF2, 7 differences between them of over 0.2 eV (0.61 on average) were 25% off, and 100% had the right sign. So rev-vdW-DF2 missed our pass mark (0.2 eV and 25%, with differences under 50% off and 85% right in sign). Trends between faces are barely tested. No measured case had a halogen, a precursor or a large ligand, or was on Mo or a compound.", "In all 26 whole reactions that were checked against tabulated enthalpies (of metal halides, carbonyls and RuO₄), all four methods put the way from the gaseous precursor to the film too far uphill, by a mean 1.6 to 1.9 eV a molecule (47% to 57% of the mean size). Their spread doesn't show this error, and how it's shared among the steps is unknown.", "A random 75 early fragments were searched again, about three times as hard and from another seed. In rev-vdW-DF2 that found a state over 0.1 eV lower (3% of a mean formation energy) in 6 of them, by at most 0.8 eV. The larger ones among them had had about 50 to 65 starts on PET-MAD, where later ones have 112."], "first_starts_that_became_something_else_on_PET-MAD": {"IrO(CH2CHCH)* + H*": 4, "IrO(CH2CCH2)* + H*": 1, "IrHO(CH2CHCH)*": 1}, "formation_energy_eV": {"reaction": "Ir(solid) + 3 CH4(g) + H2O(g) → IrO(CH2CHCH2)* + 4.5 H2(g)", "rev-vdW-DF2": 2.5, "r²SCAN+rVV10": 2.65, "optB88-vdW": 2.41, "RPBE": 3.89, "range": "1.48 eV, 52% of their mean size (0.24 eV without RPBE)", "signs": "agree"}, "in_rev-vdW-DF2": {"bonded": "Ir to 4 Ir; C to 1 Ir (×2); O to 1 Ir", "bonds_to_the_slab_Å": {"Ir1–Ir(s)": [2.58, 2.59, 2.64, 2.75], "C5–Ir(s)": [2.23], "C7–Ir(s)": [2.12], "O10–Ir(s)": [1.93]}, "own_bonds_Å": {"Ir1–C2": 2.04, "C2–C5": 1.49, "C5–C7": 1.49, "Ir1–O10": 1.88}, "bader_charge_e": -0.44, "bader_charges_e": {"Ir1": 0.46, "C2": -0.15, "C5": -0.07, "C7": -0.11, "O10": -0.73}, "work_function_eV": {"clean": 5.81, "with_it": 5.17}, "d_band_centre_of_the_bonded_atoms_when_clean_eV": -2.02, "largest_move_of_a_slab_atom_Å": 0.21, "wavenumbers_cm-1": "59 88 105 116 135 146 173 347 402 439 524 578 617 657 686 866 918 972 1013 1043 1091 1153 1275 1362 1380 2899 2921 2941 2969 3008", "poses_and_their_eV_above_it_on_the_structures_mesh": [["Ir to 4 Ir; C to 1 Ir (×2); O to 1 Ir", 0.0], ["Ir to 4 Ir; C to 1 Ir; O to 1 Ir", 0.16], ["Ir to 2 Ir; C to 2 Ir; H to 1 Ir; O to 2 Ir", 0.42], ["Ir to 4 Ir; C to 1 Ir; O to 2 Ir", 0.55]], "structure_Å": "Ir1 0.00 0.00 1.81; C2 1.02 -1.24 3.08; H3 0.26 -1.77 3.68; H4 1.65 -0.58 3.70; C5 1.82 -2.15 2.20; H6 2.90 -1.99 2.29; C7 1.44 -3.58 2.11; H8 0.44 -3.80 2.52; H9 2.19 -4.27 2.53; O10 -1.25 1.38 2.02; Ir(s) -1.50 1.57 0.12; Ir(s) -1.39 -1.31 0.08; Ir(s) 1.37 1.44 0.07; Ir(s) 1.44 -1.37 0.15; Ir(s) 1.36 -4.03 0.04"}, "run_times": ["a search for a fragment's poses with the learned potential PET-MAD (90 atoms): 713 s on 16 vCPUs (AMD EPYC).", "relaxations with a learned potential, and not DFT (90 atoms): 27 s on one shared H100.", "rev-vdW-DF2 relaxation of a slab, 6 runs (80 to 90 atoms): 58 to 726 s each on 16 vCPUs (AMD EPYC, Intel Xeon).", "rev-vdW-DF2 single point on a slab, with a search for lower electronic states, 3 runs (80 to 90 atoms): 29 to 641 s each on 16 vCPUs (AMD EPYC, Intel Xeon).", "r²SCAN+rVV10 single point on a slab, with a search for lower electronic states, 2 runs (80 to 90 atoms): 193 to 853 s each on 16 vCPUs (AMD EPYC, Intel Xeon).", "optB88-vdW single point on a slab, with a search for lower electronic states, 2 runs (80 to 90 atoms): 49 to 78 s each on 16 vCPUs (AMD EPYC).", "RPBE single point on a slab, with a search for lower electronic states, 2 runs (80 to 90 atoms): 56 to 61 s each on 16 vCPUs (AMD EPYC).", "rev-vdW-DF2 force constants of an adsorbate by finite differences in the DFT code, 2 runs (90 atoms): 697 to 739 s each on 16 vCPUs (AMD EPYC)."]}